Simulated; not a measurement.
{"formula": "FeCoP2", "space_group": "Pmc2_1", "property": "relaxed structure and formation energy", "method": {"name": "r²SCAN", "program": "dft", "known_error": "On magnetic metals in our tests, it missed measured formation enthalpies by 0.08 eV per atom and volumes by 2% on average. Its competing phases and elements may have used any of our builds. Put on one zero, their energies agreed within 0.13 meV per atom in nine of ten, but about one magnetic run in fifty ended in another state."}, "notes": ["A learned potential took the relaxation's first steps, and DFT finished it. No distortion of lower symmetry was looked for, except any that an order of spins or orbitals brings, so the crystal may be unstable against one.", "The hull is built from a list of measured and predicted phases of these elements, in the same method. Most of those were relaxed by a learned potential and then loosely by DFT, which in a few left the potential's cell as it was.", "In our tests the cohesive energies of 22 transition metals missed by 0.4 eV per atom on average, and a compound carries its elements' errors in proportion.", "The states at the Fermi level are averaged over about 0.1 eV.", "A label such as P1 counts that element's sites, in the structure's order.", "Our list of phases has no other structure of this formula, so none was compared.", "r²SCAN puts the magnetic metals Cr, Fe and Co too low in energy beside many of their compounds, so one that has been made can seem unstable, most of all where that element is among its competing phases. In our tests, the formation energies of CoSb, Co₂P, Zr₂Co, HfCo₂, FeGe, FeSi and Cr₃Si lay about 0.1 to 0.2 eV per atom above measured ones, but those of Pt's alloys with Cr or Fe (CrPt₃, FePt, FePt₃ and Fe₃Pt) lay about as far below.", "r²SCAN can give a metal moments that are too large, or that the real one lacks, and can choose the wrong order."], "caution": "Some of these results are doubtful; see the notes after them.", "values": {"formation_energy_eV_per_atom": -0.476, "energy_above_hull_meV_per_atom": 4, "cohesive_energy_eV_per_atom": 4.52, "band_gap_eV": 0.0, "states_at_fermi_level_per_eV_per_atom": 0.17, "unenhanced_sommerfeld_coefficient_mJ_per_K2_per_mol_of_atoms": 0.39, "density_g_per_cm3": 6.54, "volume_Å3_per_atom": 11.21, "magnetic_order": "ferromagnetic", "kind_of_order_is_decided_in_this_method": false, "net_moment_μB_per_formula_unit": 0.24, "dimensions_of_bonding": 3, "is_polar": true, "nearest_neighbours_Å": {"Fe–P": 2.18, "Co–P": 2.2}, "neighbours": {"Fe": "6 P at 2.18 to 2.32 Å, 2 Fe at 2.57 Å and 2 Co at 2.76 Å [FeP₆ octahedron, angles 71 to 106°]", "Co": "6 P at 2.20 to 2.36 Å, 2 Co at 2.56 Å and 2 Fe at 2.76 Å [CoP₆ octahedron, angles 71 to 104°]", "P1": "2 Fe at 2.18 and 2.30 Å and 4 Co (2 at 2.23 and 2 at 2.36 Å)", "P2": "2 Co at 2.20 and 2.32 Å and 4 Fe (2 at 2.24 and 2 at 2.32 Å)"}, "lowest_mixture_of_other_formulas": [{"formula": "FeCo3P4", "space_group": "Pm", "share_of_atoms": 0.667, "formation_energy_eV_per_atom": -0.496, "structure_is_from": "OQMD"}, {"formula": "FeP", "space_group": "Pnma", "share_of_atoms": 0.333, "formation_energy_eV_per_atom": -0.45, "structure_is_from": "the Materials Project"}], "energy_above_that_mixture_meV_per_atom": 4}, "structure": {"cell": {"a": 3.208, "b": 5.579, "c": 5.011}, "sites": [["Fe", "2a", 0, 0.0515, 0], ["Co", "2b", 0.5, 0.4535, -0.0031], ["P", "2a", 0, 0.3249, 0.3113], ["P", "2b", 0.5, 0.1701, 0.6923]], "relaxed_in": "r²SCAN", "before_relaxation": {"source": "a calculated one from the Open Quantum Materials Database", "space_group": "Pmc2_1", "cell": {"a": 3.213, "b": 5.616, "c": 5.027}, "sites": [["Fe", "2a", 0, 0.0502, 0], ["Co", "2b", 0.5, 0.4526, 0.0023], ["P", "2a", 0, 0.3243, 0.3136], ["P", "2b", 0.5, 0.1679, 0.6946]]}}, "notes_on_the_results": {"notes": ["Through its 6 P, Fe shares faces with 2 Fe, edges with 2 Fe and 4 Co, and corners with 4 Fe (Fe–P–Fe 128°) and 8 Co. Through its 6 P, Co shares faces with 2 Co, edges with 4 Fe and 2 Co, and corners with 8 Fe and 4 Co (Co–P–Co 127°).", "The formation energy is relative to ferromagnetic bcc Fe, ferromagnetic fcc Co (lower in r²SCAN than its usual form) and black P (measured enthalpies usually start from red P or else from white P, which lies higher).", "The relaxed crystal is itself among the listed phases, one built by analogy with a form of MnCoP₂.", "The magnetic order is undecided, since the lowest states are too close to rank with confidence.", "In its magnetic order, a distortion strains the crystal by up to 0.3% and shifts atoms by up to 0.03 Å, which is averaged out in the structure that is given.", "Its electrons could fill whole bands, but these overlap the next by at least 1.35 eV."]}, "run_times": {"relaxation_and_ground_state": ["The learned potential PET-OMat, first guess at the structure, which DFT may not use (8 atoms): 9 s on 4 vCPUs (AMD EPYC).", "r²SCAN single point, 10 runs (8 atoms): from 12 s (360 k-points, light settings) to 46 s (360 k-points, spin-polarised, light settings) on 4 vCPUs (Intel Xeon), summing to 5.1 min.", "r²SCAN single point, 7 runs (spin-polarised): from 7 s (16 atoms, 192 k-points, light settings) to 22 s (16 atoms, 160 k-points, light settings) on 16 vCPUs, summing to 85 s.", "r²SCAN relaxation, 4 runs (8 atoms): from 6 s (432 k-points, 7 steps) to 83 s (924 k-points, spin-polarised, 7 steps) on 16 vCPUs, summing to 2.6 min.", "r²SCAN single point, 2 runs (8 atoms, 320 k-points, spin-polarised, light settings): 1.8 to 4.3 min each on 4 vCPUs (Intel Xeon).", "r²SCAN single point with band energies (8 atoms, 924 k-points, bands at 629 k-points, spin-polarised): 24 s on 16 vCPUs (AMD EPYC).", "Together these used 1.9 vCPU-hours."]}}